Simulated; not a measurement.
{"formula": "C6H11NO2", "space_group": "P2_1/c", "property": "orbital make-up of the electronic states", "method": {"name": "r²SCAN+rVV10, with Löwdin's projections of the states", "program": "our DFT code", "known_error": "In our tests on 61 crystals, our DFT code and VASP agreed within 0.05 eV on a centre and 1 point on a share nine times in ten, but another choice of orbitals often changes a share by 10 to 60% of itself, and typically moves a centre by 0.1 eV, or by 0.3 for an early metal's d and 0.7 for a metal's p."}, "notes": ["Our DFT code projects the states on free atoms' orbitals, made orthogonal by Löwdin's method, and our own script averages over energy, so counts and shares are approximate.", "A shell's centre is the mean energy of the middle 80% of its filled states, over all its element's atoms, and its marks are the means around their 10% and 90% points. Its count includes its share of the bonds, so a formally empty shell has one too.", "Energies are from the valence-band top, and states are counted down to −12 eV. A shell may have gaps between its marks, so its centre is a mean and needn't be a level. Weight in a distant band can pull a mark far out, and the centre too.", "The shares of the highest filled and the lowest empty state are means over any states that are degenerate with them. Those within 0.3 eV can differ, since a flatter band nearby can outweigh that state.", "The rest of the states lies in shells that aren't named, such as most elements' outer s, or in no orbital, as between the atoms.", "The remaining notes are on the crystal's structure and ground state.", "In a crystal of molecules, the gap in r²SCAN+rVV10 was typically 35 to 45% narrower than by G₀W₀ in our tests."], "caution": "Some of these results are doubtful; see the notes after them.", "structure": {"cell": {"a": 8.38, "b": 5.131, "c": 14.162, "beta": 91.07}, "sites": [["C", "4e", 0.1163, 0.1931, 0.1843], ["C", "4e", 0.2362, 0.0058, 0.4901], ["C", "4e", 0.2521, 0.1326, 0.6506], ["C", "4e", 0.3224, 0.99, 0.7357], ["C", "4e", 0.3405, 0.2459, 0.4916], ["C", "4e", 0.3776, 0.2072, 0.0963], ["H", "4e", 0.0467, 0.6513, 0.4135], ["H", "4e", 0.0271, 0.1873, 0.7196], ["H", "4e", 0.1221, 0.706, 0.0926], ["H", "4e", 0.1666, 0.0585, 0.237], ["H", "4e", 0.2353, 0.6372, 0.2687], ["H", "4e", 0.2738, 0.0942, 0.9585], ["H", "4e", 0.3616, 0.1303, 0.7892], ["H", "4e", 0.3707, 0.002, 0.1156], ["H", "4e", 0.4252, 0.6268, 0.2157], ["H", "4e", 0.4463, 0.2118, 0.4494], ["H", "4e", 0.4974, 0.2239, 0.6149], ["O", "4e", 0.0442, 0.0469, 0.1102], ["O", "4e", 0.197, 0.6192, 0.9184], ["N", "4e", 0.1946, 0.5506, 0.0785]], "relaxed_in": "r²SCAN+rVV10", "starting_structure": "a measured one from the Crystallography Open Database"}, "values": {"filled_shells": {"C 2p": {"electrons_per_atom": 2.8, "centre_eV": -4.67, "lower_mark_eV": -8.7, "upper_mark_eV": -2.0}, "H 1s": {"electrons_per_atom": 0.7, "centre_eV": -5.39, "lower_mark_eV": -10.7, "upper_mark_eV": -2.2}, "O 2p": {"electrons_per_atom": 4.8, "centre_eV": -3.13, "lower_mark_eV": -7.4, "upper_mark_eV": -0.4}, "N 2p": {"electrons_per_atom": 3.8, "centre_eV": -5.06, "lower_mark_eV": -9.4, "upper_mark_eV": -0.3}}, "shares_within_0.3_eV_of_the_valence_band_top_percent": {"O 2p": 43, "N 2p": 27, "C 2p": 22, "H 1s": 5, "the rest": 3}, "shares_within_0.3_eV_of_the_conduction_band_bottom_percent": {"C 2p": 46, "O 2p": 16, "N 2p": 15, "H 1s": 14, "the rest": 9}, "shares_of_the_highest_filled_state_percent": {"O 2p": 41, "N 2p": 30, "C 2p": 22, "H 1s": 5, "the rest": 3}, "shares_of_the_lowest_empty_state_percent": {"C 2p": 47, "O 2p": 15, "N 2p": 15, "H 1s": 13, "the rest": 9}}, "ground_state": {"method": "r²SCAN+rVV10", "program": "our DFT code", "energy_above_hull_meV_per_atom": 103, "magnetic_order": "none"}, "notes_on_the_results": {"notes": ["What a shell has below the lowest energy that is counted, as in the 2s bands of N, O and F, is left out, so its count can be short. That limit may run through a band here, so the marks and centres of H 1s may depend on it.", "The remaining notes are on the crystal's structure and ground state.", "Its volume ends 5% smaller than in the measured structure from which it began. The calculation leaves out thermal and zero-point expansion.", "Another structure of this formula, a measured one (COD 4505016) in space group P-1, made of separate C₆H₁₁O₂N molecules whose atoms are bonded differently, lies 16 meV per atom below the crystal."]}, "run_times": {"this_property": ["Our DFT code, r²SCAN+rVV10 single point with density of states (80 atoms, 45 k-points, 308-point k-mesh for the density of states): 2.1 min on 16 vCPUs (Intel Xeon)."]}}